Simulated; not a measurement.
{"formula": "Ba2CuAmO6", "space_group": "I4/m", "property": "altermagnetism and spin splitting", "method": {"name": "r²SCAN+U (U = 3 eV on Cu)", "program": "dft", "known_error": "Its classing of a given order agreed with a second analysis for all 137 antiferromagnets in our tests, so it is as sure as the calculated order and structure."}, "notes": ["In the calculated order, spins are parallel out to 4.07 Å, and opposed in all of the Am–Cu pairs at 4.39 Å and in none of the Am–Am pairs at 5.75 Å. The real crystal's pattern can be another.", "The values leave out spin–orbit coupling.", "The remaining notes are on the crystal's structure and ground state.", "Nearly all the compounds of Am from which the hull is built are copies of like elements' compounds, so a missing competing phase is likelier than usual.", "A partly filled 5f shell has several states in r²SCAN, and a calculation can end in one that is up to 0.1 eV per atom above the lowest, with another gap and another ranking of the magnetic orders. In our tests against measurement, r²SCAN bound trivalent americium too weakly, by about 0.8 eV for each Am atom, and tetravalent by 0.4. So it can make americium divalent where it really isn't.", "The moments on americium are the spins alone, without the orbital moment. In trivalent americium, the usual kind, the orbital moment cancels the spin, so americium may really have no moment.", "r²SCAN puts the filled 5f levels of americium too high and the empty ones too low, so the real gap may be much wider than r²SCAN's, as it was by 1.5 to 2 eV in our tests of three dioxides.", "r²SCAN+U can choose the wrong magnetic order, or give one to a crystal that really has none."], "caution": "The crystal's structure or ground state is in some doubt; see the notes after the results.", "structure": {"cell": {"a": 5.754, "c": 8.783}, "sites": [["Ba", "4d", 0, 0.5, 0.25], ["Cu", "2a", 0, 0, 0], ["Am", "2b", 0, 0, 0.5], ["O", "4e", 0, 0, 0.275], ["O", "8h", 0.225, 0.2567, 0]], "relaxed_in": "r²SCAN+U (U = 3 eV on Cu)", "starting_structure": "a guess, made by putting other elements into another crystal's structure, with its cell estimated from like compounds, by learned potentials and a fit to DFT's volumes"}, "values": {"is_altermagnet": false, "largest_spin_moment_within_a_sphere_μB": 3.28}, "ground_state": {"method": "r²SCAN+U", "program": "dft", "energy_above_hull_meV_per_atom": 0, "magnetic_order": "antiferromagnetic"}, "notes_on_the_results": {"notes": ["It isn't an altermagnet, since a translation takes one spin's atoms to the other's, which makes the two spins' bands the same at every k-point. None of the orders that were searched is one.", "The remaining notes are on the crystal's structure and ground state.", "A distortion to a lower symmetry strains the crystal by up to 0.4% and shifts atoms by up to 0.03 Å, which is averaged out in the structure that is given."]}}